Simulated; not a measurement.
{"material": "amorphous SiO₂/largely crystalline HfO₂ with an oxide layer of 75% Lu and 25% Rb", "family": "dipole layers between amorphous silica and largely crystalline hafnia", "design": {"dopant": "Rb", "codopant": "Lu", "share": 75}, "added_cations_1e14_per_cm2": {"Lu": 5.44, "Rb": 1.81}, "method": "Learned potentials made this structure. NEP89 quenched the two films, and PET-MAD relaxed them, and then, with every mass set to 25 u, melted the middle of the stack at 5000 K, held it at 3200 K for 4.5 ps, cooled it to 1400 K in 9 ps and then to 100 K, and relaxed it. r²SCAN at 500 eV (PAW, Γ point, dipole correction) then relaxed it for up to 12 steps, towards 0.12 eV/Å. Atoms tagged 0 stayed where the potentials put them, and those tagged 2 moved as one body. The undoped stacks' and crystalline oxides' values were calculated beforehand in the DFT code, with the same PAW files. A threshold shift is the vacuum step of a blank, which is the same stack with a layer of HfO₂, less this stack's.", "check_against_measurements": "This method missed its check: for six elements, differences between mean shifts were 0.32 V off, where 0.25 was allowed and predicting no change gives 0.44. That supports a large change's direction, and not its size. The other quantities are unchecked. No measured shift was compared for Lu. No measured shift was compared for Rb.", "limits": "There is no silicon channel, gate metal or fixed charge, and the layer was put at the interface by hand. The potentials have no explicit long-range electrostatics. PET-MAD's energies favour large dipoles more than r²SCAN's do, so it probably exaggerates differences between layers. The slab's free faces can set its gap. The melt's height is fixed by an assumed volume for each oxide, which the added thickness mostly repeats.", "note": "This is one small glass. Its step scatters from glass to glass by 0.6 to 1.2 V, depending on the layer, so only the mean of many is a prediction. A state's shares are as the DFT code divides it among the atoms, and another division would give other shares.", "zero_of_the_shifts": "The blank only adds HfO₂ to HfO₂, which should shift nothing, yet its vacuum step lies 0.26 ± 0.05 V from that of the stack with no layer, for an unknown cause. So the zero of these shifts is unsure by about that much, and those from the blank were mostly more negative than the measured ones.", "threshold_shift_of_all_cells_V": {"mean": -0.663, "standard_error": 0.092, "cells": 127, "mean_from_the_stack_with_no_layer": -0.401}, "r2SCAN": {"vacuum_step_hafnia_less_silica_eV": -0.16, "slab_gap_eV": 3.893, "highest_filled_state_shares": {"O": 0.86, "Si": 0.0, "Hf": 0.02, "Lu": 0.12, "Rb": 0.0}, "lowest_empty_state_shares": {"O": 0.61, "Si": 0.15, "Hf": 0.01, "Lu": 0.21, "Rb": 0.02}, "threshold_shift_V": -1.484, "largest_force_left_eV_per_angstrom": 0.324, "dopants": {"Lu": {"effective_coordination_number": 5.21, "oxygen_bond_angstrom": 2.168, "share_of_its_oxygens_on_Si": 0.35, "share_of_its_oxygens_on_Hf": 0.73}, "Rb": {"effective_coordination_number": 6.85, "oxygen_bond_angstrom": 2.998, "share_of_its_oxygens_on_Si": 0.88, "share_of_its_oxygens_on_Hf": 0.12}}, "Si_O_Si_bridges": 43, "oxygens_on_one_Si": 10, "O_O_bonds": 0}, "structure_from_the_learned_potentials": {"cell_angstrom": [10.5, 10.5, 29.0], "elements": "O O O O O O Si Si Si O O O Si O Si Si Si Si O O O O O Si O O O Si O O Si O O O Si O O O Si O O Si O O O O O Si Si O Si O O O O O Si O O Si O Si O Si Si Si O O Si O O O O Hf Hf O Hf Hf O O Hf O O O Hf O O O O O O O Hf O Hf O O O O O Hf Hf O O O Hf Hf Hf O Hf O Hf O O O Hf O Hf O O O O O Hf O O O O O Hf O O Hf O Hf O O O Hf O O Hf Hf O O Lu O O Rb Lu O O O Lu O O Lu Lu Lu Rb O O", "tags": "110011000000110100011000011101011011011011000001000010111000010101010111122221121222212121222121212221222112111121121212212111122212111111112212111111111111111111", "positions_angstrom": [[9.496, 6.231, 10.293], [2.949, 2.907, 11.123], [2.245, 6.961, 6.138], [9.739, 0.756, 5.352], [4.751, 6.562, 15.865], [6.311, 10.259, 10.643], [4.377, 3.445, 6.92], [8.325, 4.834, 6.7], [2.793, 5.748, 7.066], [3.972, 4.904, 6.287], [1.731, 2.239, 8.99], [9.006, 8.667, 5.679], [2.601, 1.6, 10.249], [4.411, 9.616, 12.719], [6.05, 4.673, 8.928], [8.12, 1.948, 13.668], [5.438, 9.182, 6.756], [8.047, 7.608, 6.476], [8.058, 1.578, 7.122], [2.327, 4.468, 13.133], [4.058, 7.8, 10.768], [2.16, 9.079, 7.889], [0.265, 2.458, 6.928], [9.608, 6.411, 8.711], [4.755, 3.789, 8.48], [7.021, 3.81, 9.94], [3.009, 5.45, 10.737], [0.999, 9.758, 11.594], [3.973, 8.956, 6.08], [8.484, 4.699, 11.992], [6.451, 1.424, 7.0], [7.964, 2.254, 12.021], [9.604, 1.992, 14.321], [10.213, 9.863, 7.559], [9.899, 5.413, 11.654], [10.261, 6.261, 12.967], [1.187, 9.284, 5.481], [5.508, 5.97, 9.695], [6.036, 4.098, 13.971], [9.506, 5.06, 7.812], [0.61, 4.401, 11.192], [5.428, 6.944, 14.42], [5.422, 9.258, 8.399], [1.712, 4.614, 7.538], [3.032, 2.526, 6.806], [6.487, 8.022, 6.35], [5.645, 2.652, 6.288], [3.945, 6.436, 9.89], [9.346, 2.083, 6.262], [3.34, 6.514, 8.379], [2.411, 8.58, 6.353], [6.914, 4.845, 7.547], [2.039, 8.622, 12.181], [8.411, 7.38, 8.085], [0.471, 9.382, 10.053], [10.356, 9.962, 12.67], [2.22, 4.301, 11.575], [0.404, 7.352, 8.482], [8.251, 6.157, 5.763], [1.647, 2.975, 7.56], [6.047, 0.08, 6.196], [3.625, 8.296, 12.279], [5.942, 1.275, 8.533], [7.328, 3.685, 11.529], [10.173, 9.781, 5.938], [5.329, 0.055, 9.422], [8.738, 3.546, 5.778], [3.841, 0.645, 9.795], [0.667, 8.96, 8.502], [5.939, 3.887, 12.334], [1.712, 0.693, 11.253], [4.726, 3.806, 14.799], [1.534, 6.574, 15.611], [1.782, 4.589, 22.116], [8.779, 4.583, 22.122], [0.03, 0.448, 21.824], [0.035, 7.173, 23.218], [7.066, 8.196, 19.538], [8.697, 7.048, 19.623], [7.033, 5.698, 21.837], [0.043, 3.014, 19.522], [7.033, 0.449, 21.831], [5.284, 6.029, 23.648], [0.014, 3.17, 21.633], [3.531, 1.92, 23.217], [9.299, 5.158, 15.877], [1.78, 0.78, 23.634], [1.339, 0.568, 15.962], [5.278, 3.217, 23.602], [10.362, 4.359, 18.01], [1.79, 8.473, 23.58], [3.549, 8.422, 21.629], [0.026, 1.921, 23.216], [10.313, 7.013, 17.728], [3.54, 7.175, 23.217], [1.944, 7.175, 19.199], [8.786, 8.47, 23.594], [5.263, 9.655, 19.926], [1.786, 6.033, 23.64], [1.773, 3.219, 23.583], [5.285, 9.834, 22.113], [1.685, 0.473, 17.939], [8.782, 0.775, 23.642], [3.534, 0.449, 21.822], [5.29, 8.471, 23.592], [7.152, 3.182, 19.542], [5.24, 0.252, 17.999], [5.284, 4.584, 22.125], [6.402, 8.228, 14.317], [3.422, 3.289, 19.384], [5.199, 7.14, 19.134], [10.182, 6.639, 14.941], [5.276, 0.774, 23.64], [7.233, 7.104, 17.318], [1.786, 9.594, 20.029], [7.029, 1.921, 23.224], [10.384, 1.83, 17.779], [8.781, 9.834, 22.115], [3.375, 9.649, 17.931], [8.788, 6.027, 23.646], [3.539, 3.17, 21.636], [0.114, 9.714, 18.114], [3.537, 5.697, 21.832], [7.348, 9.054, 16.091], [6.399, 5.691, 14.076], [1.76, 4.395, 19.928], [6.995, 4.534, 17.926], [8.772, 3.218, 23.6], [7.027, 3.168, 21.639], [1.783, 9.839, 22.109], [8.772, 9.517, 20.025], [0.031, 5.695, 21.831], [3.439, 8.443, 19.534], [1.769, 3.903, 16.138], [0.063, 8.234, 19.421], [3.692, 4.851, 17.947], [8.744, 4.484, 19.924], [3.889, 1.774, 18.096], [5.452, 5.808, 17.662], [5.638, 10.172, 16.159], [0.029, 8.42, 21.632], [7.037, 7.175, 23.224], [8.785, 5.714, 18.049], [7.039, 8.419, 21.634], [4.122, 7.114, 13.382], [1.57, 5.653, 17.696], [7.079, 9.516, 18.088], [7.257, 3.112, 14.421], [3.639, 1.25, 14.594], [10.381, 3.155, 16.08], [8.824, 1.979, 19.866], [9.195, 8.344, 15.12], [8.568, 0.086, 16.253], [2.995, 5.064, 14.937], [6.695, 1.614, 18.414], [7.518, 0.453, 13.778], [10.162, 10.365, 14.827], [6.455, 9.661, 12.619], [8.749, 0.466, 18.384], [8.908, 0.898, 9.831], [1.775, 1.902, 19.464], [5.281, 4.015, 19.984]]}, "structure_after_r2SCAN": {"cell_angstrom": [10.5, 10.5, 29.0], "elements": "O O O O O O Si Si Si O O O Si O Si Si Si Si O O O O O Si O O O Si O O Si O O O Si O O O Si O O Si O O O O O Si Si O Si O O O O O Si O O Si O Si O Si Si Si O O Si O O O O Hf Hf O Hf Hf O O Hf O O O Hf O O O O O O O Hf O Hf O O O O O Hf Hf O O O Hf Hf Hf O Hf O Hf O O O Hf O Hf O O O O O Hf O O O O O Hf O O Hf O Hf O O O Hf O O Hf Hf O O Lu O O Rb Lu O O O Lu O O Lu Lu Lu Rb O O", "tags": "110011000000110100011000011101011011011011000001000010111000010101010111122221121222212121222121212221222112111121121212212111122212111111112212111111111111111111", "positions_angstrom": [[9.404, 6.242, 10.277], [2.901, 2.934, 11.14], [2.245, 6.961, 6.138], [9.739, 0.756, 5.352], [4.524, 6.691, 15.801], [6.402, 10.261, 10.535], [4.377, 3.445, 6.92], [8.325, 4.834, 6.7], [2.793, 5.748, 7.066], [3.972, 4.904, 6.287], [1.731, 2.239, 8.99], [9.006, 8.667, 5.679], [2.604, 1.625, 10.256], [4.38, 9.682, 12.526], [6.05, 4.673, 8.928], [7.895, 1.977, 13.599], [5.438, 9.182, 6.756], [8.047, 7.608, 6.476], [8.058, 1.578, 7.122], [2.296, 4.534, 13.127], [4.026, 7.826, 10.702], [2.16, 9.079, 7.889], [0.265, 2.458, 6.928], [9.608, 6.411, 8.711], [4.755, 3.789, 8.48], [7.018, 3.834, 9.93], [3.005, 5.451, 10.707], [0.957, 9.789, 11.566], [3.973, 8.956, 6.08], [8.496, 4.631, 11.998], [6.451, 1.424, 7.0], [7.675, 2.236, 11.97], [9.445, 2.118, 14.025], [10.213, 9.863, 7.559], [9.844, 5.469, 11.658], [10.11, 6.443, 12.897], [1.187, 9.284, 5.481], [5.508, 5.98, 9.681], [5.893, 4.219, 13.958], [9.506, 5.06, 7.812], [0.584, 4.493, 11.19], [5.273, 7.034, 14.408], [5.422, 9.258, 8.399], [1.712, 4.614, 7.538], [3.032, 2.526, 6.806], [6.487, 8.022, 6.35], [5.645, 2.652, 6.288], [3.944, 6.437, 9.88], [9.346, 2.083, 6.262], [3.34, 6.514, 8.379], [2.411, 8.58, 6.353], [6.914, 4.845, 7.547], [1.983, 8.641, 12.114], [8.411, 7.38, 8.085], [0.433, 9.413, 10.03], [10.307, 10.034, 12.619], [2.188, 4.352, 11.581], [0.404, 7.352, 8.482], [8.251, 6.157, 5.763], [1.647, 2.975, 7.56], [6.047, 0.08, 6.196], [3.572, 8.345, 12.198], [5.942, 1.275, 8.533], [7.238, 3.746, 11.533], [10.173, 9.781, 5.938], [5.33, 0.061, 9.404], [8.738, 3.546, 5.778], [3.868, 0.688, 9.823], [0.667, 8.96, 8.502], [5.854, 4.071, 12.301], [1.704, 0.705, 11.229], [4.565, 3.929, 14.746], [1.312, 6.813, 15.438], [1.414, 5.04, 21.766], [8.411, 5.034, 21.772], [-0.338, 0.899, 21.474], [-0.332, 7.624, 22.867], [6.71, 8.564, 19.171], [8.415, 7.468, 19.363], [6.666, 6.149, 21.487], [-0.299, 3.378, 19.216], [6.666, 0.9, 21.481], [4.917, 6.48, 23.298], [-0.353, 3.62, 21.283], [3.164, 2.371, 22.867], [8.944, 5.528, 15.607], [1.412, 1.231, 23.284], [1.252, 0.841, 15.747], [4.911, 3.668, 23.251], [9.94, 4.69, 17.726], [1.423, 8.924, 23.23], [3.182, 8.873, 21.278], [-0.341, 2.372, 22.866], [9.94, 7.353, 17.371], [3.172, 7.626, 22.866], [1.552, 7.577, 18.923], [8.418, 8.921, 23.244], [4.939, 10.05, 19.562], [1.418, 6.484, 23.29], [1.406, 3.67, 23.233], [4.918, 10.285, 21.762], [1.411, 0.829, 17.725], [8.414, 1.226, 23.292], [3.167, 0.9, 21.472], [4.922, 8.922, 23.242], [6.811, 3.524, 19.224], [4.875, 0.622, 17.658], [4.917, 5.035, 21.774], [6.198, 8.348, 14.273], [3.036, 3.654, 19.079], [4.766, 7.47, 19.012], [9.939, 7.004, 14.85], [4.909, 1.225, 23.29], [6.758, 7.312, 17.399], [1.444, 10.043, 19.654], [6.662, 2.372, 22.874], [10.118, 2.158, 17.507], [8.413, 10.285, 21.765], [3.084, 9.964, 17.599], [8.421, 6.478, 23.296], [3.172, 3.621, 21.285], [-0.23, 10.061, 17.72], [3.17, 6.148, 21.482], [7.046, 9.736, 15.668], [6.281, 5.806, 14.085], [1.387, 4.808, 19.577], [6.72, 4.738, 17.569], [8.405, 3.669, 23.25], [6.66, 3.618, 21.289], [1.416, 10.289, 21.758], [8.394, 9.925, 19.675], [-0.336, 6.146, 21.481], [3.105, 8.793, 19.211], [1.348, 4.125, 15.966], [-0.3, 8.63, 19.074], [3.254, 5.126, 17.587], [8.351, 4.895, 19.631], [3.505, 2.096, 17.862], [5.111, 5.986, 17.683], [5.313, 10.734, 15.769], [-0.338, 8.871, 21.281], [6.67, 7.625, 22.873], [8.397, 6.079, 17.822], [6.672, 8.87, 21.284], [4.028, 7.187, 13.301], [1.168, 5.965, 17.516], [6.761, 9.858, 17.654], [7.081, 3.156, 14.382], [3.335, 1.508, 14.051], [9.948, 3.502, 15.814], [8.481, 2.377, 19.559], [8.917, 8.728, 14.975], [8.339, 0.678, 15.952], [2.812, 5.199, 14.988], [6.325, 1.925, 18.183], [7.275, 0.456, 13.692], [10.077, 10.612, 14.76], [6.422, 9.56, 12.443], [8.414, 0.858, 18.09], [9.013, 1.116, 9.875], [1.434, 2.302, 19.239], [4.936, 4.561, 19.542]]}, "run_times": ["melt and quench of 2 cells with the learned potential PET-MAD, 64 runs (162 atoms): 2,003 to 5,338 s each on 4 vCPUs (AMD EPYC, Intel Xeon).", "r²SCAN relaxation, 128 runs (162 atoms): 145 to 901 s each on 16 vCPUs (AMD EPYC, Intel Xeon).", "HSE06 single point, 4 runs (162 atoms): 586 to 920 s each on 16 vCPUs (AMD EPYC, Intel Xeon)."]}